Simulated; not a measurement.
{"formula": "Ba2CaMgAl2F14", "space_group": "C2/c", "property": "dielectric response", "method": {"name": "r²SCAN perturbation theory, at 0 K", "program": "dft", "known_error": "In our tests against measurements, in r²SCAN, electronic permittivities of main-group and closed-shell compounds were typically 4% too high (65 crystals), and static ones under 20 were 4% off (85, mostly measured at room temperature)."}, "notes": ["The indices and the reflectance, at normal incidence, hold well below the gap and above the vibrations, and the polarisability is by Clausius and Mossotti's relation. A single permittivity is a mean over directions, and the single index and the reflectance follow from the mean electronic permittivity. The principal indices are listed lowest first, and the birefringence is their spread.", "Tensors have x along a and y in the plane of a and b, and a Born tensor is that of the atom at its site's listed position, with a row for each direction of the field. An element's sites are numbered in the structure's order.", "The listed frequencies are harmonic, at Γ and transverse, with each degenerate set given once. Stability away from Γ wasn't calculated.", "The remaining notes are on the crystal's structure and ground state.", "The gap of a halide in r²SCAN is typically 25 to 35% too narrow, by our tests."], "structure": {"cell": {"a": 13.57, "b": 5.198, "c": 14.58, "beta": 92.08}, "sites": [["Ba", "8f", 0.192, 0.4618, 0.1179], ["Ca", "4e", 0, 0.938, 0.25], ["Mg", "4a", 0, 0, 0], ["Al", "8f", 0.116, 0.4949, 0.3785], ["F", "8f", 0.0072, 0.4403, 0.6592], ["F", "8f", 0.0663, 0.0522, 0.1192], ["F", "8f", 0.0783, 0.3124, 0.4765], ["F", "8f", 0.1124, 0.2114, 0.9492], ["F", "8f", 0.1271, 0.218, 0.3063], ["F", "8f", 0.1587, 0.3017, 0.7847], ["F", "8f", 0.2406, 0.459, 0.422]], "relaxed_in": "r²SCAN", "starting_structure": "a measured one from the Crystallography Open Database"}, "values": {"static_permittivity": 8.95, "electronic_permittivity": 2.19, "ionic_permittivity": 6.76, "refractive_index": 1.48, "principal_refractive_indices": [1.479, 1.48, 1.481], "birefringence": 0.003, "reflectance_below_the_gap": 0.037, "electronic_polarisability_Å3_per_formula_unit": 17.4, "static_permittivity_tensor": [[8.12, 0, -0.26], [0, 9.53, 0], [-0.26, 0, 9.2]], "electronic_permittivity_tensor": [[2.19, 0, 0], [0, 2.19, 0], [0, 0, 2.19]], "born_charges_e": [{"site": "Ba", "mean": 2.64, "tensor": [[2.75, -0.01, 0], [-0.03, 2.63, 0.02], [-0.01, 0.01, 2.55]]}, {"site": "Ca", "mean": 2.38, "tensor": [[2.28, 0, -0.07], [0, 2.38, 0], [-0.03, 0, 2.48]]}, {"site": "Mg", "mean": 2.08, "tensor": [[2.08, 0, -0.03], [0.04, 2.12, 0.04], [0, 0.03, 2.06]]}, {"site": "Al", "mean": 2.82, "tensor": [[2.81, 0, 0.07], [-0.03, 2.79, 0], [0.02, -0.01, 2.87]]}, {"site": "F1", "mean": -1.1, "tensor": [[-1.44, 0, -0.05], [-0.01, -0.96, 0.13], [-0.05, 0.15, -0.9]]}, {"site": "F2", "mean": -1.14, "tensor": [[-1.07, -0.2, 0.08], [-0.2, -1.1, 0.07], [0.07, 0.07, -1.24]]}, {"site": "F3", "mean": -1.06, "tensor": [[-0.95, -0.22, 0.02], [-0.22, -1.05, 0.12], [0.03, 0.12, -1.17]]}, {"site": "F4", "mean": -1.09, "tensor": [[-1.05, -0.08, 0.04], [-0.12, -1.13, 0.13], [0.06, 0.14, -1.09]]}, {"site": "F5", "mean": -1.08, "tensor": [[-1.01, -0.02, -0.07], [-0.03, -1.2, -0.18], [-0.07, -0.18, -1.04]]}, {"site": "F6", "mean": -1.13, "tensor": [[-1.08, 0.08, 0.01], [0.06, -1.03, -0.02], [0.02, -0.01, -1.28]]}, {"site": "F7", "mean": -1.1, "tensor": [[-1.13, 0.06, -0.05], [0.05, -1.2, -0.02], [-0.05, -0.02, -0.98]]}], "infrared_active_frequencies_cm-1": [49, 52, 81, 83, 94, 100, 102, 108, 131, 133, 137, 149, 150, 158, 161, 183, 193, 196, 197, 202, 208, 211, 237, 237, 248, 250, 261, 261, 292, 301, 313, 320, 333, 336, 337, 341, 346, 354, 366, 379, 382, 386, 400, 408, 423, 423, 439, 454, 461, 466, 492, 505, 549, 552, 584, 585, 591, 623, 639, 672], "permittivity_that_each_adds": [0.26, 0.23, 0.42, 0.03, 1.11, 0.85, 0.01, 0.57, 0.01, 0.09, 0.65, 0.04, 0.15, 0.02, 0.01, 0.06, 0.09, 0.08, 0.02, 0.21, 0.23, 0.2, 0.02, 0.0, 0.01, 0.0, 0.02, 0.07, 0.02, 0.06, 0.0, 0.01, 0.07, 0.13, 0.28, 0.01, 0.01, 0.0, 0.0, 0.04, 0.0, 0.01, 0.04, 0.0, 0.01, 0.05, 0.0, 0.04, 0.04, 0.0, 0.05, 0.0, 0.02, 0.06, 0.05, 0.08, 0.09, 0.01, 0.14, 0.0], "other_optical_frequencies_cm-1": [58, 63, 76, 82, 87, 91, 99, 108, 114, 122, 128, 139, 140, 150, 160, 161, 169, 170, 190, 197, 202, 212, 216, 232, 242, 250, 254, 257, 263, 291, 312, 328, 339, 344, 346, 351, 355, 379, 381, 387, 389, 401, 407, 408, 410, 424, 443, 444, 465, 547, 548, 576, 578, 618, 634, 657, 658], "highest_polar_longitudinal_frequency_cm-1": 714}, "measured": ["Measured: refractive index 1.444 (usovite, at 589 nm, greatest principal value).", "Measured: refractive index 1.441 (usovite, at 589 nm, least principal value)."], "ground_state": {"method": "r²SCAN", "program": "dft", "energy_above_hull_meV_per_atom": 0, "magnetic_order": "none"}, "notes_on_the_results": {"notes": ["Of the 6.76 that the ions add to the mean permittivity, 1.11 comes from the vibration at 94 cm⁻¹ (kinetic energy 53% Ba and 36% F), 0.85 from that at 100 cm⁻¹ (56% F and 36% Ba) and 0.65 from that at 137 cm⁻¹ (63% F and 32% Ba). The lowest vibration that adds 0.1 or more is at 49 cm⁻¹ (46% F and 42% Ba), and adds 0.26. The polar vibrations' mean frequency, weighted by what each adds and taken over inverse squares, is 106 cm⁻¹.", "The lowest optical vibration's kinetic energy is 46% F and 42% Ba, and the highest one's 57% Al and 39% F.", "The structure's symmetry forbids piezoelectricity."]}, "run_times": {"this_property": ["r²SCAN DFPT Γ-point phonons, permittivity and Born charges with their ground state (40 atoms, 24 k-points, further k-points of its own for the field's response): 3.2 min on 16 vCPUs (AMD EPYC)."]}}